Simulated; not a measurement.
{"formula": "BaInBi4", "space_group": "F-43m", "property": "electric field gradients and quadrupole couplings", "method": {"name": "r²SCAN+rVV10", "program": "dft", "known_error": "In our tests on 74 crystals, 83 quadrupole couplings of various elements lay typically 10% from the measured ones, and within 25% four times in five, though small ones can be far off."}, "notes": ["The gradients are for atoms at rest. Vzz is the tensor's principal value of largest size. A coupling is the size of eQVzz/h, for the isotope's tabulated quadrupole moment Q (Stone, IAEA, INDC(NDS)-0833, 2021, and for Bi arXiv:2503.19488). The gradients are calculated with harder PAW data than usual, which can change the gradients at elements other than Bi by about a tenth.", "Spin–orbit coupling is left out, which can move the gradients at and beside In and Bi. In our tests it moved some heavy elements' by next to nothing, and Bi's in Bi₂Se₃ by over half."], "structure": {"cell": {"a": 9.39}, "sites": [["Ba", "4a", 0, 0, 0], ["In", "4c", 0.25, 0.25, 0.25], ["Bi", "16e", 0.6237, 0.6237, 0.6237]], "relaxed_in": "r²SCAN+rVV10", "starting_structure": "a calculated one from the Alexandria database"}, "values": {"sites": {"Ba": {"Vzz_1e21_V_per_m2": 0.0}, "In": {"Vzz_1e21_V_per_m2": 0.0}, "Bi": {"Vzz_1e21_V_per_m2": 42.5, "asymmetry": 0.0, "Vzz_axis": "along ⟨111⟩", "isotope": "209Bi", "quadrupole_coupling_size_MHz": 433, "highest_NQR_line_MHz": 72.2}}}, "ground_state": {"method": "r²SCAN+rVV10", "program": "dft", "energy_above_hull_meV_per_atom": 125, "magnetic_order": "none"}, "notes_on_the_results": {"notes": ["Among the atoms of Bi, Vzz lies along 4 different directions.", "By Löwdin's projections, Bi's p orbital along the axis of Vzz holds 0.92 electrons, and the two across it 1.13 each on average. These counts move charge from anions to cations, so they compare only between sites with like neighbours, and to about 0.03 electron. In our tests such counts followed large changes of a gradient, but not always those of about 10%."]}, "run_times": {"this_property": ["r²SCAN+rVV10 single point with electric field gradients, 2 runs (6 atoms, 800 eV cutoff): 52 s (2,000 k-points) and 72 s (1,024 k-points) on 4 vCPUs (AMD EPYC).", "r²SCAN+rVV10 single point (6 atoms, 432 k-points): 13 s on 4 vCPUs (AMD EPYC).", "Together these used 9.1 vCPU-minutes."]}}